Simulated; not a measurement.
{"formula": "NaCdSbS3", "space_group": "C2/c", "property": "Mössbauer parameters", "of": {"nucleus": "121Sb"}, "method": {"name": "r²SCAN", "program": "dft", "known_error": "In our tests its isomer shifts missed 16 measured ones by 0.5 mm/s on average, and its quadrupole couplings missed 83 measured ones of various elements, three of them Sb's, by 10% in the median."}, "notes": ["The parameters are for atoms at rest. Velocities are for the γ ray of 37.13 keV. The coupling is eQVzz, for the ground level's tabulated quadrupole moment Q of −543 mb (Stone, IAEA, INDC(NDS)-0833, 2021).", "The isomer shift is against InSb, from the density at the nucleus by a straight line that is fitted to the measured shifts of 16 sites. In our tests that line put InSb itself at +0.47 mm/s, and not at zero. How well it ranks similar crystals hasn't been tested.", "Spin–orbit coupling is left out, which can move the gradients at and beside Sb. In our tests it moved some heavy elements' by next to nothing, and Bi's in Bi₂Se₃ by over half.", "The remaining notes are on the crystal's structure and ground state.", "The gap in r²SCAN is typically 20 to 30% too narrow, by our tests."], "values": {"sites": {"Sb": {"isomer_shift_mm_per_s": -4.21, "quadrupole_coupling_mm_per_s": 10.99, "Vzz_1e21_V_per_m2": -25.1, "asymmetry": 0.32, "Vzz_axis": "at 55° to its shortest bond (to S)"}}}, "structure": {"cell": {"a": 8.21, "b": 8.263, "c": 17.132, "beta": 103.1}, "sites": [["Na", "8f", 0.1621, 0.1498, 0.0792], ["Cd", "4e", 0, 0.3789, 0.25], ["Cd", "4e", 0, 0.8721, 0.25], ["Sb", "8f", 0.1791, 0.3761, 0.5949], ["S", "8f", 0.0492, 0.4354, 0.4009], ["S", "8f", 0.0974, 0.0743, 0.9032], ["S", "8f", 0.2493, 0.3317, 0.742]], "relaxed_in": "r²SCAN", "starting_structure": "a calculated one from the Materials Project"}, "ground_state": {"method": "r²SCAN", "program": "dft", "energy_above_hull_meV_per_atom": 10, "magnetic_order": "none"}, "notes_on_the_results": {"notes": ["By Löwdin's projections, Sb's valence shell holds 1.78 s and 2.48 p electrons, of which the p orbital along the axis of Vzz holds 1.00 electrons, and the two across it 0.74 each on average. These counts move charge from anions to cations, so they compare only between sites with like neighbours, and to about 0.03 electron. In our tests such counts followed large changes of a gradient, but not always those of about 10%. In a few test crystals an s electron was worth about −19 mm/s of shift, and a p electron +1."]}, "run_times": {"this_property": ["r²SCAN single point with electric field gradients (24 atoms, 75 k-points): 12 s on 16 vCPUs (AMD EPYC).", "r²SCAN single point (24 atoms, 75 k-points): 20 s on 16 vCPUs (AMD EPYC).", "Together these used 8.5 vCPU-minutes."]}}